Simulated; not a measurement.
{"formula": "Ca3Cu2Ge2P4", "space_group": "P-3m1", "property": "relaxed structure and formation energy", "method": {"name": "r²SCAN+rVV10", "program": "dft", "known_error": "On layered crystals in our tests, it missed measured formation enthalpies by 0.08 eV per atom and volumes by 1.9% on average. Its competing phases and elements may have used any of our builds. Put on one zero, their energies agreed within 0.13 meV per atom in nine of ten, but about one magnetic run in fifty ended in another state."}, "notes": ["A learned potential took the relaxation's first steps, and DFT finished it. No distortion of lower symmetry was looked for, except any that an order of spins or orbitals brings, so the crystal may be unstable against one.", "The hull is built from a list of measured and predicted phases of these elements, in the same method. Most of those were relaxed by a learned potential and then loosely by DFT, which in a few left the potential's cell as it was.", "In our tests the cohesive energies of 22 transition metals missed by 0.4 eV per atom on average, and a compound carries its elements' errors in proportion.", "The states at the Fermi level are averaged over about 0.1 eV.", "A label such as Ca1 counts that element's sites, in the structure's order.", "Our list of phases has no other structure of this formula, so none was compared."], "values": {"formation_energy_eV_per_atom": -0.728, "energy_above_hull_meV_per_atom": 90, "cohesive_energy_eV_per_atom": 4.11, "band_gap_eV": 0.0, "states_at_fermi_level_per_eV_per_atom": 0.09, "unenhanced_sommerfeld_coefficient_mJ_per_K2_per_mol_of_atoms": 0.2, "density_g_per_cm3": 3.84, "volume_Å3_per_atom": 20.31, "magnetic_order": "none", "dimensions_of_bonding": 2, "is_polar": false, "nearest_neighbours_Å": {"Cu–P": 2.26, "Ge–P": 2.55, "Ca–P": 2.92}, "neighbours": {"Ca1": "6 P at 3.01 Å and 6 Cu at 3.02 Å [CaP₆ octahedron, angles 81 to 99°]", "Ca2": "6 P (3 at 2.92 and 3 at 3.01 Å) and 3 Cu at 3.00 Å [CaP₆ octahedron, angles 81 to 97°]", "Cu": "3 P at 2.26 Å [CuP₃ trigonal plane]", "Ge": "3 P at 2.55 Å [GeP₃ trigonal pyramid]", "P1": "3 Ge at 2.55 Å and 3 Ca at 2.92 Å", "P2": "3 Cu at 2.26 Å and 6 Ca at 3.01 Å"}, "shortest_distances_of_other_pairs_Å": {"Ge–Ge": 3.62, "Ca–Ge": 3.78, "Ca–Ca": 3.91, "Cu–Cu": 3.91}, "lowest_mixture_of_other_formulas": [{"formula": "Ca3Ge2P4", "space_group": "P2_1/c", "share_of_atoms": 0.351, "formation_energy_eV_per_atom": -0.952, "structure_is_from": "the Materials Project"}, {"formula": "CaCuP", "space_group": "P6_3/mmc", "share_of_atoms": 0.312, "formation_energy_eV_per_atom": -0.998, "structure_is_from": "the Materials Project"}, {"formula": "Ca2Cu3P4", "space_group": "Ibam", "share_of_atoms": 0.234, "formation_energy_eV_per_atom": -0.74, "structure_is_from": "OQMD"}, {"formula": "Ge", "share_of_atoms": 0.104}], "energy_above_that_mixture_meV_per_atom": 90}, "structure": {"cell": {"a": 3.91, "c": 16.869}, "sites": [["Ca", "1a", 0, 0, 0], ["Ca", "2c", 0, 0, 0.236], ["Cu", "2d", "1/3", "2/3", 0.1189], ["Ge", "2d", "1/3", "2/3", 0.5839], ["P", "2d", "1/3", "2/3", 0.3454], ["P", "2d", "1/3", "2/3", 0.8822]], "relaxed_in": "r²SCAN+rVV10", "before_relaxation": {"source": "a calculated one from the Open Quantum Materials Database", "space_group": "P-3m1", "cell": {"a": 3.95, "c": 16.789}, "sites": [["Ca", "1a", 0, 0, 0], ["Ca", "2c", 0, 0, 0.2382], ["Cu", "2d", "1/3", "2/3", 0.12], ["Ge", "2d", "1/3", "2/3", 0.5808], ["P", "2d", "1/3", "2/3", 0.3473], ["P", "2d", "1/3", "2/3", 0.8815]]}}, "notes_on_the_results": {"notes": ["Through its 6 P, Ca1 shares faces with 2 Ca, edges with 6 Ca and 6 Cu, and corners with 12 Ca (Ca–P–Ca 136°) and 6 Cu. Through its 6 P, Ca2 shares a face with 1 Ca, edges with 6 Ca, 3 Cu and 3 Ge, and corners with 6 Ca (Ca–P–Ca 136°), 3 Cu and 3 Ge. Through its 3 P, Cu shares edges with 6 Ca, and corners with 6 Ca and 6 Cu (Cu–P–Cu 120°). Through its 3 P, Ge shares edges with 3 Ca, and corners with 3 Ca and 6 Ge (Ge–P–Ge 100°).", "The strongest bonds, judged by their lengths, form layers, and the shortest contact between those is Ge–Ge at 3.62 Å.", "The formation energy is relative to fcc Ca, fcc Cu, diamond Ge and black P (measured enthalpies usually start from red P or else from white P, which lies higher).", "No moments survive from a start with parallel spins.", "It has no gap, as the valence and conduction bands overlap, by at least 0.26 eV."]}, "run_times": {"relaxation_and_ground_state": ["The learned potential PET-MAD, first guess at the structure, which DFT may not use (11 atoms): 14 s on 4 vCPUs (Intel Xeon).", "r²SCAN+rVV10 single point, 2 runs (11 atoms): 11 s (225 k-points, light settings) and 13 s (72 k-points, spin-polarised) on 4 vCPUs (AMD EPYC).", "r²SCAN+rVV10 single point (11 atoms, 225 k-points, spin-polarised, light settings): 7 s on 16 vCPUs (AMD EPYC).", "r²SCAN+rVV10 relaxation, 2 runs (11 atoms): 9 s (441 k-points, 2 steps) and 11 s (225 k-points, 7 steps) on 16 vCPUs (AMD EPYC).", "r²SCAN+rVV10 single point with band energies, 2 runs (11 atoms, 300 k-points): 12 s (bands at 115 k-points) and 15 s (bands at 338 k-points) on 16 vCPUs (AMD EPYC).", "r²SCAN+rVV10 single point with band energies (11 atoms, 300 k-points, bands at 12 k-points): 18 s on 4 vCPUs (AMD EPYC).", "Together these used 18 vCPU-minutes."]}}